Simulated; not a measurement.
{"formula": "Ag3Mg4F12", "space_group": "Im-3", "property": "magnetic ground state among collinear orders", "method": {"name": "r²SCAN", "program": "dft", "known_error": "On oxides and halides that come out as metals without a U in our tests, it told rightly whether a magnet has a net moment or is an antiferromagnet in 25 of 44, and gave moments to 32 of 38 that have no magnetic order. Its competing phases and elements may have used one too. Put on one zero, their energies agreed within 0.13 meV per atom in nine of ten, but about one magnetic run in fifty ended in another state."}, "notes": ["The moments are spins alone, and a site's is that within a sphere whose radius is about 0.4 of its atom's shortest bond.", "Without a U, r²SCAN can turn an insulating oxide or halide with moments into a metal.", "r²SCAN can give a metal moments that are too large, or that the real one lacks, and can choose the wrong order."], "caution": "Some of these results are doubtful; see the notes after them.", "structure": {"cell": {"a": 7.762}, "sites": [["Ag", "6b", 0, 0.5, 0.5], ["Mg", "8c", 0.25, 0.25, 0.25], ["F", "24g", 0, 0.2131, 0.2924]], "relaxed_in": "r²SCAN", "starting_structure": "a calculated one from the Alexandria database"}, "values": {"magnetic_order": "ferromagnetic", "kind_of_order_is_decided_in_this_method": false, "net_moment_μB_per_formula_unit": 1.0, "magnetisation_T": 0.05, "site_moments_μB": {"Ag": 0.23}, "spin_polarisation_at_fermi_level_percent": -100, "whole_band_gap_of_the_insulating_spin_eV": 3.87, "list_of_orders": [{"order": "parallel spins", "energy_meV_per_magnetic_atom": 0}, {"order": "spins opposed in all of the Ag–Ag pairs at 3.88 Å", "energy_meV_per_magnetic_atom": 0.2}, {"order": "spins opposed in 1/3 of the Ag–Ag pairs at 3.88 Å", "energy_meV_per_magnetic_atom": 0.4}, {"order": "spins opposed in 2/3 of the Ag–Ag pairs at 3.88 Å", "energy_meV_per_magnetic_atom": 0.5}]}, "ground_state": {"method": "r²SCAN", "program": "dft", "energy_above_hull_meV_per_atom": 22}, "notes_on_the_results": {"notes": ["By their coarse meshes of k-points, the list's energies can be several meV off.", "The polarisation is averaged over about 0.1 eV, and is negative since it favours the minority spin.", "The magnetic order is undecided, since the lowest states are too close to rank with confidence. One of them has opposed spins and no net moment, and the values are for another.", "This is the lowest state found from five collinear starts. The list's distances and energies, per Ag, are from rougher runs with fewer k-points, on the structure relaxed from parallel spins. With the full k-points, and relaxed only where that promised a gain, the best other state lies 0.2 meV per Ag higher. The list leaves out the state without moments, which lies at +42.", "It is a half-metal, with its gap in the majority spin."]}}